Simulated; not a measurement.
{"reaction": "[GeF(OH)₃(H₂O)] + 2 e⁻ ⇌ [GeOF(OH)]²⁻ + 2 H₂O", "what": "Reduction of Ge(IV) with 1 × fluoride, at a net charge of 0, to Ge(II), with no proton", "ligand": {"name": "fluoride", "as_a_neutral_molecule": "HF", "SMILES_without_its_movable_protons,_and_with_its_donors_numbered": "[F-:1]"}, "about": "An equilibrium in water at 25 °C and infinite dilution, of the sort that decides what wet etches, cleans and polishes dissolve and keep in solution. A complex here has one central atom, and is given in its lowest form found, with whatever number of bound waters that has. Ions and ligands are crossed to fill series, so many of these species would really precipitate, polymerise or react further, or form too slowly to be seen, and none of that is considered.", "series": ["Reduction of M(IV) with 1 × fluoride, at a net charge of 0, to M(II), with no proton", "Reduction of Ge(IV) with 1 × L, at a net charge of 0, to Ge(II), with no proton", "Reduction of Ge(IV) with n × fluoride, at a net charge of 0, to Ge(II), with no proton", "Reduction of Ge(IV) with 1 × fluoride, at a net charge of q, to Ge(II), with no proton"], "method": {"solvent": "There are two models of the water, both inside a continuum. The fuller one gives each solute 12 explicit outer waters, beyond any that are bound to its centre. The other has no outer waters. The continuum has no hydrogen bonds, and hydrates small or highly charged ions too weakly, so without outer waters a reaction that neutralises charge is often too favourable by many powers of ten.", "structures": "The learned potential OrbMol-v2, with a cheap continuum and corrections from DFT, searched the number of bound waters, the donors, the protons' places, the shape and the conformation. The lowest forms were then relaxed in B3LYP-D4 by PySCF, in C-PCM water with SMD's radii, with def2-SVP on H to F, def2-TZVP on heavier atoms (less the main groups' f functions), and diffuse functions on N, chalcogens and halogens. They were ranked by their free energy in ωB97M-V, the main method, less 8 kJ/mol for each bound water, which is our estimate of its gain from outer waters. The lowest was given outer waters, as were any close second and any likely form with one or two more bound waters, which may last only among outer ones. The lowest of those was then taken, by that method and the potential's vibrations, or by DFT's own where those were in doubt. It's used in every method. The model with no outer waters uses the form from which that cluster was begun, which needn't be its own lowest. Except under its clusters, a species is described below as it is with no outer waters.", "outer_waters": "The learned potential searched about 250 arrangements of the outer waters on that form, and B3LYP-D4 relaxed the whole of the likeliest cluster in which the solute keeps its protons and ligands. Its vibrations are from one-sided differences of DFT's forces, less the potential's estimate of their anharmonic error. A solute X has the chemical potential of X(H₂O)₁₂, less that of (H₂O)₁₂ at a twelfth of the liquid's concentration. One minimum so stands for the liquid's many arrangements. Bound waters may come off as it relaxes, which leaves more than 12 outer ones, and those further ones are subtracted at water's own chemical potential. The solute's conformation isn't searched again among the waters, so it may keep an inner hydrogen bond that they would really open. A free ligand, or an ion with only water's ligands, usually has the mean of two or three independent searches. Any CCSD(T) value with outer waters is ωB97M-V's, plus what CCSD(T) changes in the reaction without them, in which each proton is for this counted as H₃O⁺ less H₂O. There is none if a species has another form among the waters.", "free_energies": "All methods share the terms for nuclear motion: a rigid rotor with B3LYP-D4's unscaled harmonic vibrations, from differences of its forces, with Grimme's free-rotor entropy for modes under about 100 cm⁻¹. Small imaginary wavenumbers, which waters' nearly free turns often give, count as real. The terms include the spin's multiplicity and the symmetry number, which for a complex and its clusters is that of its donors on the nearest ideal polyhedron, halved if it's chiral and its ligand isn't. A linear complex has the whole molecule's, if that is larger. Other forms, conformers and orbital degeneracy aren't counted. Solutes are at 1 mol/L, and water is the pure liquid.", "energies": "Final energies are single points by PySCF, in the def2-TZVPD basis with density fitting, in SMD's continuum of water at 25 °C, with SMD18's radii for Br and I and at least 2 Å for each metal. Elements past Kr have def2's scalar-relativistic core potentials, and there is no other relativity, no spin–orbit coupling and no counterpoise correction. The second continuum is C-PCM, with 1.2 times the van der Waals radii (1.32 Å for H, and at least 2.4 Å for metals) and no surface tensions. The values in a vacuum are on the same structures. There most ions with two or more negative charges don't bind their last electrons, which only the basis holds in. CCSD(T) is a composite estimate of its basis limit in a vacuum, with ωB97M-V's solvation energy added: Hartree–Fock in quadruple zeta, MP2's correlation extrapolated from triple and quadruple zeta (both by PySCF), and Psi4's DLPNO-CCSD(T) less its local MP2 in triple zeta, with its normal cut-offs, but for a tight one on pairs and looser ones on triples. The bases are jun-cc-pV(n+d)Z for H, B to F and Al to Cl, cc-pwCVnZ for the d block, and aug-cc-pwCVnZ less its highest diffuse shell for the heavier p block, with core potentials from Cu on. The d block's outer cores and the heavier p block's d shells are correlated, and other cores are frozen. On 14 small reactions of ours, the local approximation was 0.014 eV (0.6% of their mean size) from canonical CCSD(T) on average, and at most 0.04 eV (3%), and bound every complex a little too weakly.", "water": "With outer waters, a water molecule's chemical potential is the step from (H₂O)₁₂ to (H₂O)₁₃, by the means of about 16 searches of each. Without them, it's that of one molecule in the continuum, at 55.34 mol/L.", "protons": "With outer waters, the proton's chemical potential is calculated, as the step from (H₂O)₁₂ to H⁺(H₂O)₁₂. Without them it isn't calculated: its hydration free energy is −1112.5 kJ/mol, which Tissandier and colleagues derived from measurements (as given by Kelly, Cramer and Truhlar, J. Phys. Chem. B 111, 408).", "electrons": "The electron is at the standard hydrogen electrode, with H₂ gas at 1 bar calculated in the same method.", "properties": "Charges, spins and Wiberg's bond orders are of ωB97M-V's orbitals in SMD, in intrinsic atomic orbitals that are built on the free atoms' Hartree–Fock orbitals. The frontier levels are that calculation's too, where the lowest empty one is often a diffuse state, and the dipole is about the centre of mass.", "tests": "Of 464 species that were searched again with twice the starts, 13 came out over 14 kJ/mol lower with outer waters, which is 2.5 powers of ten in a constant, and 13 as much higher. The largest fall was 25 kJ/mol. Of 925 searches of outer waters on ions that had several, 1 ended over 25 kJ/mol above their middle one, or the lower of two. Such a stray is left out, but wouldn't be noticed in a complex with a ligand, which nearly always has only one. In 189 reactions with no outer waters, ωB97M-V/def2-QZVPPD was 2.9 kJ/mol from the main method on average (4.2% of their free energies' mean size). In 189 reactions with no outer waters, ωB97M-V by Psi4 was 0.9 kJ/mol from the main method on average (1.3% of their free energies' mean size).", "runs": "The runs below include those on rival forms, whose warnings needn't apply to the forms that are used."}, "results": [{"model": "with 12 outer waters", "equation": "[GeF(OH)₃(H₂O)] + 2 e⁻ ⇌ [GeOF(OH)]²⁻ + 2 H₂O", "known_error": "Against 76 potentials that were measured, or follow from measured constants, ωB97M-V's values with 12 outer waters were 0.20 V off on average (34% of their mean size), with a mean error of +0.12. The other methods' average misses were: PBE0-D3(BJ) 0.19, r²SCAN-D4 0.31, CCSD(T) 0.08 (on 12). Between like-charged cases that differ only in the ion or the ligand, the 104 changes were off by 35% of their measured mean size, and 96% of the 83 of 0.2 V or more had the right sign. Within one oxidation state, the 46 changes were off by 14% of their measured mean size, and 100% of the 35 of 0.2 V or more had the right sign. The check of ωB97M-V, whose marks were 0.3 V, 50% and 85%, was passed. For the 2 with this case's charges, the mean error was −0.18. Too few have this ion or this ligand to give an error for those.", "scatter": "Independent searches of one solute's outer waters scatter by about 6 kJ/mol, which here is a standard deviation of about 0.04 in the value.", "standard potential against the hydrogen electrode, in V": {"ωB97M-V": -0.9, "PBE0-D3(BJ)": -0.73, "r²SCAN-D4": -0.86, "CCSD(T)": -0.84}, "agreement": "The 4 methods agree in sign, and span 0.17, or 19% of ωB97M-V's value. They share the structures and the model of the water, whose errors aren't in that spread."}, {"model": "with no outer waters", "equation": "[GeF(OH)₃(H₂O)] + 2 e⁻ ⇌ [GeOF(OH)]²⁻ + 2 H₂O", "known_error": "Against 76 potentials that were measured, or follow from measured constants, ωB97M-V's values with no outer waters were 0.47 V off on average (83% of their mean size), with a mean error of +0.43. The other methods' average misses were: PBE0-D3(BJ) 0.36, r²SCAN-D4 0.27, LC-ωPBE-D3(BJ) 0.44, CCSD(T) 0.29 (on 12). Between like-charged cases that differ only in the ion or the ligand, the 104 changes were off by 29% of their measured mean size, and 99% of the 83 of 0.2 V or more had the right sign. Within one oxidation state, the 46 changes were off by 18% of their measured mean size, and 100% of the 35 of 0.2 V or more had the right sign. The check of ωB97M-V, whose marks were 0.3 V, 50% and 85%, was missed. For the 2 with this case's charges, the mean error was −0.12. Too few have this ion or this ligand to give an error for those.", "standard potential against the hydrogen electrode, in V": {"ωB97M-V": -1.03, "PBE0-D3(BJ)": -1.16, "r²SCAN-D4": -1.21, "LC-ωPBE-D3(BJ)": -1.26, "CCSD(T)": -1.07}, "agreement": "The 5 methods agree in sign, and span 0.23, or 22% of ωB97M-V's value. They share the structures and the model of the water, whose errors aren't in that spread.", "in_another_continuum": {"ωB97M-V in C-PCM": -1.26}}], "free_energy's_parts_kJ_per_mol, with H₂ as the reductant": {"ωB97M-V energy in a vacuum": 3488.4, "ωB97M-V SMD solvation": -956.7, "the protons' cited hydration": -2225.1, "B3LYP-D4 nuclear motion, with spin and symmetry": -108.5, "total with no outer waters": 198.1, "ωB97M-V change to the model with outer waters": -24.4, "total with 12 outer waters": 173.7}, "species": [{"species": "[GeF(OH)₃(H₂O)]", "spin": "singlet", "coordination_number": 5, "shape": "trigonal bipyramidal", "opposite_each_other": ["F and H₂O"], "bonds_to_the_centre": [{"donor": "F", "B3LYP-D4_lengths_Å": [1.814], "ωB97M-V_bond_orders": [0.54]}, {"donor": "OH", "B3LYP-D4_lengths_Å": [1.78, 1.784, 1.784], "ωB97M-V_bond_orders": [0.76, 0.75, 0.75]}, {"donor": "H₂O", "B3LYP-D4_lengths_Å": [2.15], "ωB97M-V_bond_orders": [0.29]}], "ωB97M-V_charges_e": {"Ge": 1.8, "F": -0.62, "OH, on average": -0.46, "H₂O": 0.2}, "most_positive_proton": {"on": "O", "ωB97M-V_charge_e": 0.445, "B3LYP-D4_bond_length_Å": 0.973}, "ωB97M-V_levels_eV": {"highest filled": -11.513, "lowest empty": 0.501}, "ωB97M-V_dipole_D": 6.51, "ωB97M-V_SMD_solvation_energy_kJ_per_mol": -95.8, "CCSD_T1_diagnostic": 0.0126, "B3LYP-D4_zero_point_energy_kJ_per_mol": 177.9, "symmetry_number": 3, "searched": {"relaxations by the learned potential": 264, "constitutions ranked by DFT": 5, "forms that DFT began to relax": 9}, "other_forms": [{"form": "[GeF(OH)₃]", "spin": "singlet", "shape": "tetrahedral", "donors": {"F": 1, "OH": 3}, "free_energy_above_it_with_no_outer_waters_kJ_per_mol": {"ωB97M-V": -6.0, "PBE0-D3(BJ)": -10.4, "r²SCAN-D4": -3.1, "LC-ωPBE-D3(BJ)": -10.9}}], "B3LYP-D4_harmonic_wavenumbers_cm⁻¹": "65i 136 146 200 224 235 255 261 269 289 310 317 491 561 648 650 698 699 943 946 972 1572 3724 3774 3776 3788 3799", "B3LYP-D4_atoms_Å": "Ge 0.000 0.000 0.000; F 0.364 -1.444 -1.036; O 0.570 1.237 -1.153; O -1.751 -0.296 0.168; O 1.095 -0.523 1.303; O -0.451 1.704 1.230; H 0.954 0.813 -1.938; H -1.994 -1.126 -0.274; H 1.074 0.096 2.051; H -0.110 2.547 0.882; H -1.403 1.839 1.378", "forms_compared_with_outer_waters": {"about": "Each is from its own search, and as DFT left it. Their free energies are by ωB97M-V and the learned potential's vibrations, and are unsure by about 10 kJ/mol. ", "forms": [{"form": "[GeF(OH)₃(H₂O)]", "spin": "singlet", "shape": "trigonal bipyramidal", "donors": {"F": 1, "OH": 3, "H₂O": 1}, "free_energy_kJ_per_mol": 0}, {"form": "[GeF(OH)₃(H₂O)₂]", "spin": "singlet", "shape": "octahedral", "donors": {"F": 1, "OH": 3, "H₂O": 2}, "free_energy_kJ_per_mol": 15}, {"form": "[GeF(OH)₃]", "spin": "singlet", "shape": "tetrahedral", "donors": {"F": 1, "OH": 3}, "free_energy_kJ_per_mol": 16}]}, "its_clusters_with_outer_waters": [{"hydrogen_bonds_given_to_the_outer_waters": 5, "hydrogen_bonds_taken_from_them": 5, "ωB97M-V_charge_on_them_e": 0.13, "B3LYP-D4_bonds_to_the_centre_Å": {"F": [1.849], "OH": [1.787, 1.788, 1.795], "H₂O": [2.015]}, "ωB97M-V_chemical_potential_less_that_with_no_outer_waters_kJ_per_mol": -3.9}], "the_first_cluster's_B3LYP-D4_atoms_Å": "Ge 0.000 0.000 0.000; F 0.705 -1.573 -0.670; O 0.134 0.879 -1.559; O -1.569 -0.769 0.377; O 1.373 0.110 1.138; O -0.789 1.653 0.842; H 0.474 0.307 -2.300; H -1.703 -1.594 -0.164; H 1.370 0.911 1.721; H -0.273 2.515 0.698; H -1.733 1.793 0.582; O 3.615 -1.034 -2.546; H 3.424 -1.911 -2.142; H 3.685 -0.429 -1.771; O 2.198 2.742 -1.423; H 1.451 2.121 -1.582; H 2.877 2.156 -1.023; O 1.694 2.358 2.691; H 1.151 2.381 3.494; H 1.316 3.051 2.113; O 3.671 0.629 -0.303; H 4.455 0.634 0.266; H 2.914 0.373 0.279; O -1.979 2.583 -2.148; H -2.632 2.224 -1.516; H -1.196 2.001 -2.008; O -1.225 5.012 -1.114; H -1.546 4.157 -1.502; H -2.003 5.408 -0.693; O -3.359 1.295 -0.010; H -4.107 1.377 0.602; H -2.990 0.390 0.120; O -0.478 -2.803 -3.427; H 0.103 -2.011 -3.522; H -0.979 -2.850 -4.255; O -2.037 -2.955 -1.166; H -1.503 -2.876 -1.996; H -2.961 -2.955 -1.461; O 0.613 3.825 0.516; H 1.277 3.528 -0.159; H -0.029 4.383 0.009; O 1.166 -0.581 -3.576; H 1.236 -0.114 -4.422; H 2.103 -0.729 -3.263; O 2.656 -3.339 -1.295; H 3.142 -3.602 -0.499; H 1.926 -2.769 -0.970"}, {"species": "[GeOF(OH)]²⁻", "spin": "singlet", "coordination_number": 3, "shape": "trigonal pyramidal", "bonds_to_the_centre": [{"donor": "F", "B3LYP-D4_lengths_Å": [1.992], "ωB97M-V_bond_orders": [0.43]}, {"donor": "O", "B3LYP-D4_lengths_Å": [1.773], "ωB97M-V_bond_orders": [1.07]}, {"donor": "OH", "B3LYP-D4_lengths_Å": [1.97], "ωB97M-V_bond_orders": [0.59]}], "ωB97M-V_charges_e": {"Ge": 0.65, "F": -0.73, "O": -1.3, "OH": -0.63}, "most_positive_proton": {"on": "O", "ωB97M-V_charge_e": 0.363, "B3LYP-D4_bond_length_Å": 0.97}, "ωB97M-V_levels_eV": {"highest filled": -7.3, "lowest empty": 1.57}, "ωB97M-V_dipole_D": 7.88, "ωB97M-V_SMD_solvation_energy_kJ_per_mol": -991.0, "CCSD_T1_diagnostic": 0.0222, "B3LYP-D4_zero_point_energy_kJ_per_mol": 41.0, "symmetry_number": 0.5, "searched": {"relaxations by the learned potential": 132, "constitutions ranked by DFT": 2, "forms that DFT began to relax": 6}, "B3LYP-D4_harmonic_wavenumbers_cm⁻¹": "193 216 249 273 320 395 674 761 3780", "B3LYP-D4_atoms_Å": "Ge 0.000 0.000 0.000; F -1.985 0.143 0.083; O 0.129 -1.752 0.237; O -0.017 -0.025 -1.970; H 0.030 0.889 -2.292", "its_clusters_with_outer_waters": [{"hydrogen_bonds_given_to_the_outer_waters": 0, "hydrogen_bonds_taken_from_them": 6, "ωB97M-V_charge_on_them_e": -0.74, "B3LYP-D4_bonds_to_the_centre_Å": {"F": [1.969], "O": [1.788], "OH": [1.957]}, "ωB97M-V_chemical_potential_less_that_with_no_outer_waters_kJ_per_mol": -60.5}], "the_first_cluster's_B3LYP-D4_atoms_Å": "Ge 0.000 0.000 0.000; F -1.895 -0.338 -0.413; O 0.499 -1.716 0.054; O 0.418 0.287 -1.891; H 0.316 1.227 -2.110; O 2.942 -2.485 -0.490; H 2.767 -3.321 -0.972; H 2.014 -2.166 -0.227; O 0.013 -3.104 2.253; H 0.181 -2.563 1.420; H -0.315 -3.969 1.933; O -2.470 -4.411 -0.673; H -2.873 -3.648 -0.197; H -1.704 -4.010 -1.162; O 2.031 -4.706 -2.033; H 1.918 -5.526 -1.531; H 1.145 -4.253 -1.988; O -3.419 -2.185 0.696; H -4.332 -1.945 0.481; H -2.864 -1.470 0.292; O -0.404 -1.409 -3.857; H -0.154 -0.740 -3.167; H 0.448 -1.618 -4.298; O 2.896 -0.630 -2.489; H 2.004 -0.239 -2.279; H 3.017 -1.319 -1.783; O 0.203 2.804 2.057; H 0.160 1.998 1.495; H -0.083 2.496 2.931; O -0.272 -3.308 -1.810; H 0.017 -2.653 -1.066; H -0.393 -2.730 -2.598; O 2.211 -1.971 -4.765; H 2.546 -1.481 -3.969; H 2.508 -1.449 -5.525; O -0.969 -5.608 1.256; H -1.572 -5.227 0.563; H -1.559 -6.037 1.893; O 4.796 1.332 -2.288; H 4.120 0.613 -2.370; H 5.429 1.155 -3.000"}], "run_times": ["a search by a learned potential (OrbMol-v2, with a cheap continuum), with single points by B3LYP-D4 in C-PCM water in PySCF, 2 runs (3 to 14 atoms): 18 to 107 s each on 8 vCPUs (AMD EPYC).", "relaxation of the likeliest forms by B3LYP-D4 in C-PCM water, in PySCF, 2 runs (14 atoms): 139 to 142 s each on 8 vCPUs (AMD EPYC, Intel Xeon).", "a search by a learned potential (OrbMol-v2, with a cheap continuum), with single points and forces by B3LYP-D4 in C-PCM water in PySCF, 2 runs (8 to 14 atoms): 38 to 104 s each on 8 vCPUs (Intel Xeon).", "relaxation of the likeliest forms by B3LYP-D4 in C-PCM water, in PySCF, 2 runs (3 to 8 atoms): 17 to 138 s each on 4 vCPUs (AMD EPYC).", "vibrations by B3LYP-D4 in C-PCM water, in PySCF, 5 runs (2 to 11 atoms): 5 to 236 s each on 4 vCPUs (AMD EPYC).", "def2-TZVPD single points in PySCF, in four functionals in SMD water, and in ωB97M-V also in C-PCM and a vacuum, 10 runs (2 to 11 atoms): 5 to 190 s each on 4 vCPUs (AMD EPYC).", "a search for forms with more bound waters by a learned potential (OrbMol-v2, with a cheap continuum), with single points by B3LYP-D4 in C-PCM water in PySCF, 2 runs (8 to 14 atoms): 23 to 29 s each on 8 vCPUs (Intel Xeon).", "a search of outer waters by a learned potential (OrbMol-v2, with a cheap continuum), 4 runs (41 to 50 atoms): 681 to 874 s each on 32 vCPUs (AMD EPYC).", "relaxation with outer waters by B3LYP-D4 in C-PCM water, in PySCF, 4 runs (41 to 50 atoms): 515 to 1,121 s each on 16 vCPUs (AMD EPYC).", "def2-TZVPD single points in PySCF, in three functionals in SMD water, 4 runs (41 to 50 atoms): 525 to 847 s each on 16 vCPUs (AMD EPYC).", "vibrations with outer waters by B3LYP-D4 in C-PCM water, in PySCF, 3 runs (41 to 47 atoms): 1,002 to 1,123 s each on 32 vCPUs (AMD EPYC, Intel Xeon).", "relaxation by B3LYP-D4 in C-PCM water, in PySCF (2 atoms): 17 s on 4 vCPUs (AMD EPYC)."]}